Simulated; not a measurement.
{"formula": "Rb4V6O12(TeO6)(TeO3)2", "space_group": "R-3c", "property": "magnetic ground state among collinear orders", "method": {"name": "r²SCAN", "program": "dft", "known_error": "On insulators without a U in our tests, it told rightly whether a magnet has a net moment or is an antiferromagnet in 124 of 135, missed measured ordered moments by 0.4 μB on average, and gave an order to 9 of 22 that really have none. Its competing phases and elements may have used any of our builds. Put on one zero, their energies agreed within 0.13 meV per atom in nine of ten, but about one magnetic run in fifty ended in another state."}, "notes": ["The values leave out spin–orbit coupling.", "In a chromate or an alkali metal's vanadate, the gap in r²SCAN can be too wide, as four were by 15 to 23% in our tests."], "values": {"magnetic_order": "none", "kind_of_order_is_decided_in_this_method": true, "net_moment_μB_per_formula_unit": 0.0}, "structure": {"cell": {"a": 9.734, "c": 44.521}, "sites": [["Rb", "6b", 0, 0, 0], ["Rb", "18e", 0.4049, 0, 0.25], ["V", "36f", 0.0242, 0.299, 0.7957], ["Te", "6a", 0, 0, 0.25], ["Te", "12c", 0, 0, 0.1508], ["O", "36f", 0.0098, 0.1636, 0.3749], ["O", "36f", 0.0158, 0.2507, 0.6693], ["O", "36f", 0.0493, 0.2475, 0.4476], ["O", "36f", 0.0902, 0.1836, 0.2753]], "relaxed_in": "r²SCAN", "starting_structure": "a measured one from the Crystallography Open Database"}, "ground_state": {"method": "r²SCAN", "program": "dft", "energy_above_hull_meV_per_atom": 0}, "notes_on_the_results": {"notes": ["No moments survive from a start with parallel spins."]}}